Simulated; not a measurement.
{"formula": "SrAu2Sn2", "space_group": "P4/nmm", "property": "phonon-limited electrical resistivity", "method": {"name": "An attempt at harmonic phonons and their coupling to the electrons by linear response in PBEsol, with spin–orbit coupling", "program": "dft", "known_error": "In our tests on 16 heavy metals it gave 0.6 to 1.3 times the measured resistivities, and typically 0.85 times."}, "notes": ["The second relaxation has no spin–orbit coupling.", "It's in PBEsol since we don't run r²SCAN's linear response with spin–orbit coupling."], "values": {"resistivity_300K_microohm_cm": null}, "structure": {"origin_choice": 2, "cell": {"a": 4.723, "c": 11.295}, "sites": [["Sr", "2c", 0.25, 0.25, 0.2379], ["Au", "2a", 0.75, 0.25, 0], ["Au", "2c", 0.25, 0.25, 0.6355], ["Sn", "2b", 0.75, 0.25, 0.5], ["Sn", "2c", 0.25, 0.25, 0.8729]], "relaxed_in": "r²SCAN", "starting_structure": "a calculated one from the Materials Project"}, "ground_state": {"method": "r²SCAN", "program": "dft", "energy_above_hull_meV_per_atom": 0, "magnetic_order": "none"}, "notes_on_the_results": {"notes": ["No value is given. In PBEsol it has an imaginary harmonic phonon, of 3.3i meV at Γ. The crystal may distort, or be held by its atoms' own motion, or the functional may be wrong. A mode this small can also come from too few k-points. Over the two modes of that frequency, Au has 50% of the atoms' mean square displacement and Sn 44%. That displacement is 100% in the plane of a and b. Of the mean square motion between Au and its nearest neighbours (Sn), nearly all is across the bonds. For the linear response, the crystal was first relaxed again in PBEsol, where its volume is 2.3% smaller."]}, "run_times": {"this_property": ["PBEsol single point, 2 runs (10 atoms): 6 s (32 k-points) and 17 s (384 k-points) on 4 vCPUs (AMD EPYC).", "PBEsol relaxation (10 atoms, 144 k-points, 5 steps): 15 s on 4 vCPUs (AMD EPYC).", "PBEsol+SOC DFPT electron–phonon coupling with its ground state, Boltzmann resistivity and Eliashberg equations, stopped early after an imaginary phonon (10 atoms, 243 k-points, 9-point q-mesh): 13 min on 60 vCPUs (Intel Xeon).", "Together these used 13 vCPU-hours."]}}